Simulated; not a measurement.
{"series": "Loss of C5Me5 from M(C5Me5)3 as a radical, in the gas", "what_changes": "the central atom, M", "about": "These values are gathered from the members' own records, and the series may have further members that aren't given here. A pair of members is compared in the methods that have both. The methods disagree on it if two put it in opposite orders, each by more than any stated margin, and it's otherwise too close to tell if one is within that margin. Signs are counted likewise. A percentage is null where the mean size is within the margin. Agreement between methods doesn't show that they're right.", "quantities": [{"quantity": "the reaction's enthalpy at 298 K, in kJ/mol", "methods_and_checks": ["Single points, in Gaussian bases, on PBE0-D3(BJ) structures, with shared vibrational and spin–orbit terms. CCSD(T) is in a triple-zeta basis, with MP2's correction to quadruple zeta. A member may never have been made. The check that follows covers only the members that are marked as within it. On 30 measured transition metals' bond enthalpies (nearly all to F, Cl or methyl, and none of them to Zr or Hf), ωB97M-V is off by a mean of 18 kJ/mol (4.8%), and passes the marks that were set beforehand."], "members": [{"member": "Sc(C5Me5)3", "ωB97M-V": 145.3, "PBE0-D3(BJ)": 118.0, "r²SCAN-D4": 116.5, "ωB97M(2)": 161.1}, {"member": "Y(C5Me5)3", "ωB97M-V": 241.9, "PBE0-D3(BJ)": 201.2, "r²SCAN-D4": 197.4, "ωB97M(2)": 229.1}, {"member": "La(C5Me5)3", "note": "Without the double hybrid the functionals' values of the reaction energy still span 55 kJ/mol, and no CCSD(T) decides between them.", "ωB97M-V": 316.0, "PBE0-D3(BJ)": 271.6, "r²SCAN-D4": 261.0, "ωB97M(2)": 303.4}], "agreement": {"margin": 4.0, "all methods": {"on_each_member's_sign": {"agree": 3, "disagree": 0}, "on_each_pair's_order": {"agree": 3, "disagree": 0}}, "PBE0-D3(BJ) against ωB97M-V": {"on_each_member's_sign": {"agree": 3, "disagree": 0}, "on_each_pair's_order": {"agree": 3, "disagree": 0}, "mean_difference": -37.5, "mean_absolute_difference_as_percent_of_the_mean_size": 16.0, "mean_absolute_difference_in_changes_between_members_as_percent_of_their_mean_size": 10.0}, "r²SCAN-D4 against ωB97M-V": {"on_each_member's_sign": {"agree": 3, "disagree": 0}, "on_each_pair's_order": {"agree": 3, "disagree": 0}, "mean_difference": -42.8, "mean_absolute_difference_as_percent_of_the_mean_size": 18.2, "mean_absolute_difference_in_changes_between_members_as_percent_of_their_mean_size": 15.3}, "ωB97M(2) against ωB97M-V": {"on_each_member's_sign": {"agree": 3, "disagree": 0}, "on_each_pair's_order": {"agree": 3, "disagree": 0}, "mean_difference": -3.2, "mean_absolute_difference_as_percent_of_the_mean_size": 5.9, "mean_absolute_difference_in_changes_between_members_as_percent_of_their_mean_size": 16.8}}}]}